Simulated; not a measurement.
{"formula": "MgSe", "space_group": "P6_3mc", "property": "dielectric response", "method": {"name": "r²SCAN perturbation theory for the field, and r²SCAN+rVV10 finite displacements for the vibrations, at 0 K", "program": "dft", "known_error": "In our tests against measurements, in r²SCAN, electronic permittivities of main-group and closed-shell compounds were typically 4% too high (65 crystals), and static ones under 20 were 4% off (85, mostly measured at room temperature)."}, "notes": ["The indices and the reflectance, at normal incidence, hold well below the gap and above the vibrations, and the polarisability is by Clausius and Mossotti's relation. A single permittivity is a mean over directions, and the single index and the reflectance follow from the mean electronic permittivity. The principal indices are listed lowest first, and the birefringence is their spread.", "Tensors have x along a and y in the plane of a and b, and a Born tensor is that of the atom at its site's listed position, with a row for each direction of the field.", "The listed frequencies are harmonic, at Γ and transverse, with each degenerate set given once. Stability away from Γ wasn't calculated.", "The static permittivity is for a cell that keeps its shape, so it leaves out any part from a piezoelectric strain.", "The remaining notes are on the crystal's structure and ground state.", "A real form can lie above another if it is made at high pressure or temperature. DFT can also misrank two forms, as r²SCAN puts rutile above anatase, and hcp Co above bcc.", "The gap in r²SCAN+rVV10 is typically 20 to 30% too narrow, by our tests."], "structure": {"cell": {"a": 4.208, "c": 6.791}, "sites": [["Mg", "2b", "1/3", "2/3", 0], ["Se", "2b", "1/3", "2/3", 0.3787]], "relaxed_in": "r²SCAN+rVV10", "starting_structure": "a calculated one from the Materials Project"}, "values": {"static_permittivity": 6.66, "electronic_permittivity": 4.24, "ionic_permittivity": 2.43, "refractive_index": 2.06, "principal_refractive_indices": [2.05, 2.05, 2.074], "birefringence": 0.024, "reflectance_below_the_gap": 0.12, "electronic_polarisability_Å3_per_formula_unit": 6.45, "static_permittivity_tensor": [[6.5, 0, 0], [0, 6.5, 0], [0, 0, 7.0]], "electronic_permittivity_tensor": [[4.2, 0, 0], [0, 4.2, 0], [0, 0, 4.3]], "born_charges_e": [{"site": "Mg", "mean": 1.9, "tensor": [[1.87, 0, 0], [0, 1.87, 0], [0, 0, 1.95]]}, {"site": "Se", "mean": -1.9, "tensor": [[-1.87, 0, 0], [0, -1.87, 0], [0, 0, -1.95]]}], "infrared_active_frequencies_cm-1": [268, 279], "permittivity_that_each_adds": [0.9, 1.53], "other_optical_frequencies_cm-1": [58, 169, 274, 300], "highest_polar_longitudinal_frequency_cm-1": 347}, "measured": ["Measured on MgSe (rock salt, Fm-3m): electronic permittivity 5.9.", "Measured on MgSe (rock-salt, Fm-3m): electronic permittivity 5.95.", "Measured on MgSe (phase not stated): refractive index 2.48 (at 589 nm).", "Measured on MgSe (phase not stated): refractive index 2.42 (at 589 nm)."], "ground_state": {"method": "r²SCAN+rVV10", "program": "dft", "energy_above_hull_meV_per_atom": 19, "magnetic_order": "none"}, "notes_on_the_results": {"notes": ["Of the 2.43 that the ions add to the mean permittivity, 1.53 comes from the vibration at 279 cm⁻¹ (kinetic energy 76% Mg and 24% Se) and 0.90 from that at 268 cm⁻¹ (76% Mg and 24% Se). The polar vibrations' mean frequency, weighted by what each adds and taken over inverse squares, is 275 cm⁻¹.", "The lowest optical vibration's kinetic energy is 77% Se and 23% Mg, and the highest one's 97% Mg.", "The remaining notes are on the crystal's structure and ground state.", "The crystal lies 19 meV per atom above another structure of this formula, a measured one (COD 9008673) in space group Fm-3m."]}, "run_times": {"this_property": ["r²SCAN+rVV10 finite-difference Γ-point phonons with their ground state (4 atoms, 144 k-points): 52 s on 4 vCPUs (AMD EPYC).", "r²SCAN DFPT permittivity and Born charges with their ground state (4 atoms, 144 k-points, 144-point k-mesh for the field's response in a reduced basis): 90 s on 4 vCPUs (Intel Xeon).", "Together these used 9.5 vCPU-minutes."]}}